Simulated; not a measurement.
{"film": "amorphous In–Ga–Zn oxide (In:Ga:Zn = 3:1:1)", "defect": "one N in place of an O", "series": "N atoms in place of O in amorphous In–Ga–Zn oxide (In:Ga:Zn = 3:1:1), from site to site", "method": "Plane-wave PAW DFT in our DFT code, at the one k-point (¼, ¼, ¼) and at the film's own fixed lattice. r²SCAN found the structures, with the middle of a smooth cutoff at 330 eV in the searches and then at 540 eV. HSE06, DD-PBE0 and HISS are single points at those structures, at 510 eV. DD-PBE0 has 1/ε∞ = 0.26 of exact exchange, by the film's calculated ε∞, and HISS is a double range-separated hybrid. An even number of electrons was relaxed without spin, and then tested for a lower magnetic state in r²SCAN, but not in the hybrids. \"HSE06, relaxed\" is no single point, but has each structure converged again in HSE06. At each charge DFT relaxed starting structures about the site. Where a first round of those gave a form of the wanted sort, with an even number of electrons, a learned potential proposed more. The lowest form of that sort was taken, which needn't be the lowest in the cell. Where hops were searched, it then settled, step by step, into any lower minimum that it reaches with its charge kept, either over less than 0.2 eV or, if that minimum is no hop away, by a way no higher than its lowest hop. The film wasn't annealed about it. At −1 it's the ion N³⁻ at the chosen O's site, or within 2.5 Å of it. At 0 that N has one hole, and at +1 it's bonded to a neighbouring O, wherever the two then lie. A lone N with two holes, or one that is bonded to several O, wasn't searched. A single hole counts as trapped if two atoms have at least 0.45 of its spin in r²SCAN, by Hirshfeld's moments. r²SCAN tends to spread a hole, and to distort the film too little about it. It may find none where a hybrid would, and the hybrids' single points may bind one too weakly. That, or a missed form, would make the correlation energy U too low. A formation energy has the Fermi level at the same method's conduction edge, counts N from ½N₂ and O from ½O₂ at rest, and has Kumagai and Oba's correction for a charge's images. A level (q/q′) is the Fermi level at which those charges' lowest forms tie. Unless they say otherwise, levels are counted from the same method's conduction edge in the perfect cell, with its atoms at rest, so a positive one is in the band. The valence edge is that cell's highest filled level, and a level under it means that the holes would rather be in the band. Two charges' forms may lie at different places, and what is calculated from both then includes the energy of that move. The edges are from a 2×2×2 mesh through Γ. Electrons that spread over more than a quarter of the atoms are the band's, and give no value. Atoms' charges and spins, lengths and harmonic wavenumbers are r²SCAN's, the last with all but the defect's own atoms held. A free energy adds the ideal gases, those atoms' modes and an O₂'s spin states, less the chosen O's three modes for each O of the film that those atoms include or replace, and no other change in the film's vibrations or edges. To see whether the glass itself had relaxed, each of r²SCAN's forms was undone and relaxed, which can miss a gain. A form one hop away wasn't, and may include one. It's the end of a hop that was recorded, and others may end lower. In, Ga and Zn count as bonded to O, F or N within 2.65, 2.35 and 2.5 Å, and to Cl within 0.35 more. Two anions are bonded within 2.1 Å, or 2.3 with Cl. A metal's count of O leaves out an added O₂. Its bond to O is broken or made if it passes that length by 0.15 Å on both sides. Coordinates are in Å from the middle of the defect's anions, or from the O that has most of a lone hole, as are a form's distances to the chosen site and to other forms. The film's change leaves out any atom that is added or taken out, with its bonds.", "film's_making": "The film is modelled by 8 cubic, periodic and stoichiometric cells of 168 atoms, with no surface and no hydrogen of their own. A learned potential cooled each from a melt, at 10 K/ps from 1,900 to 700 K, at no pressure. r²SCAN relaxed the cells to zero pressure, though a cube keeps a shear stress of about 1 GPa, and aged them: it put a vacancy (neutral, and +2) or a proton at each O, or a hydride beside each metal atom, relaxed, undid that and relaxed again, and kept any form that was over 0.04 eV lower with no O–O or metal–metal bond. A wider search can still find lower ones. A sputtered or ALD film isn't made so, and its structure may differ.", "known_errors": "At 30 sites of ten such defects in three compositions, r²SCAN's search was repeated with up to twice the starts and other random shakes. Of their 55 forms, 51 kept their energy within 0.05 eV. The other four differed by 0.3 to 0.5 eV (20 to 35% of r²SCAN's mean gap), two each way, so a search can miss a lower form. In cells four times as large, relaxed again in r²SCAN at the lower cutoff and with no new search, 55 formation energies moved by 0.13 eV, and 39 levels by 0.12 (root mean squares; both about 9% of that gap). Those of charged added O, of two holes and of two trapped electrons moved by up to 0.5. At the same structures, 16 r²SCAN levels differed in VASP by 0.04 eV, and 47 formation energies by 0.08 (root mean squares; 3 and 6% of that gap). From each method's conduction edge, 27 two-electron levels of added O, and of N, F or Cl in an O's place, lay on average 0.60 eV higher in r²SCAN than in the RPA with G₀W₀'s edge, and 0.42 higher in HSE06 (20 and 14% of G₀W₀'s gap). DD-PBE0's and HISS's differed from the RPA's by 2 and 4% of it (root mean squares).", "lab_check": "No energy or level of this defect in an amorphous film was compared with a measurement, so those and their trends with composition are unchecked. In crystals, the enthalpies of making Zn₃N₂, GaN and InN from their metals' oxides and N₂, with O₂ given off, were compared with measured ones, at 298 K and with r²SCAN's harmonic modes. HSE06's were 8% too low (0.39 eV for each N; a root mean square), which misses our bar of 0.2 eV, DD-PBE0's 8%, r²SCAN's 6% and HISS's 3%. HSE06's changes between metals were off by 22% of the measured changes, within our bar of 50%. In crystalline ZnO, the (0/−1) level's depth under the conduction edge was compared with a measured optical threshold. HSE06's was 45% too shallow (0.95 eV), which misses our bar of 0.3 eV, r²SCAN's 72%, DD-PBE0's 30% and HISS's 27%, though a threshold can overstate a level's depth. There HSE06 puts most of the neutral form's hole on N, as is observed. The level's change between oxides is unchecked. HSE06's gap of amorphous InGaZnO₄ is 21% under measured ones, and DD-PBE0's and HISS's are 8 to 9% over.", "cell": {"atoms": "In42 Ga14 Zn14 O98", "side_Å": 13.01, "film's_density_g/cm³": 6.27}, "site": "cell 1, site 124 (In3), an O that was chosen at random, apart from its cell's others", "that_O_in_the_perfect_film": {"its_metals_(and_how_many_O_each_has)": "In at 2.06 Å (5 O), In at 2.06 Å (5 O), In at 2.17 Å (6 O)", "Bader_charge_e": -1.26, "electron's_potential_energy_over_the_mean_at_O_eV": 0.01, "atoms_within_3.5_Å_of_it_xyz": "O 0.00 0.00 0.00; In 1.43 -0.26 -1.46; In -1.78 0.21 -1.03; In 1.19 -0.59 1.71; O 2.75 -0.93 0.14; O 1.59 1.40 2.03; O -0.13 -2.88 -0.89; O -1.38 -1.15 -2.65; O -1.46 2.17 1.96; O 2.64 1.54 -1.18; O -2.88 -1.52 -0.37; Zn -1.65 -2.88 0.22"}, "cell's_gap_eV": {"r²SCAN": 1.2, "HSE06": 2.21, "DD-PBE0": 3.0, "HISS": 3.12, "HSE06, relaxed": 2.32}, "calculated_static_permittivity_in_the_correction": 13.9, "charges": [{"charge": "+1", "starting_structures": "33", "it_is": "N bonded to an O", "bonds": ["O–N at 1.519 Å"], "its_anions": [{"atom": "O", "its_metals_(and_how_many_O_each_has)": "Zn at 1.98 Å (4 O), Ga at 2.18 Å (5 O), In at 2.53 Å (6 O)", "Bader_charge_e": -0.9}, {"atom": "N", "its_metals_(and_how_many_O_each_has)": "In at 2.15 Å (4 O), In at 2.20 Å (4 O), In at 2.27 Å (5 O)", "Bader_charge_e": -0.85}], "from_the_chosen_site_Å": 1.65, "film's_change": {"furthest_move": "O by 0.60 Å", "move_over_0.5_Å": "2 O"}, "atoms_within_3.5_Å_xyz": "O -0.06 -0.71 -0.26; N 0.06 0.71 0.26; Zn -1.66 -1.18 0.80; In 1.63 1.39 -1.04; In -1.69 1.71 -0.64; Ga -0.08 -0.91 -2.43; In 1.31 0.91 2.14; O -1.41 0.40 -2.32; O 1.66 -0.21 -2.37; O -2.90 0.04 0.00; O 2.95 0.69 0.56; In 0.31 -3.22 -0.21; O -1.08 -1.79 2.55; O 2.29 -2.64 -0.03", "its_own_atoms'_wavenumbers_cm⁻¹": [728, 583, 523, 446, 325, 250], "formation_energy_eV": {"r²SCAN": 4.71, "HSE06": 4.83, "DD-PBE0": 5.19, "HISS": 5.46, "HSE06, relaxed": 4.86}, "of_which_the_images'_correction_in_r²SCAN_eV": 0.1, "to_add_for_a_free_energy_eV": {"against": "1 bar of N₂ and 0.2 bar of O₂", "100 °C": -0.05}}, {"charge": "0", "starting_structures": "7, of which 1 shared their charge with a band, or had no bond to hold it", "its_anions": [{"atom": "N", "its_metals_(and_how_many_O_each_has)": "In at 2.12 Å (4 O), In at 2.12 Å (4 O), In at 2.21 Å (5 O)", "Bader_charge_e": -1.08, "spin": 0.82}], "atoms_with_at_least_0.1_of_the_hole's_spin": [{"atom": "N", "its_metals_(and_how_many_O_each_has)": "In at 2.12 Å (4 O), In at 2.12 Å (4 O), In at 2.21 Å (5 O)", "Bader_charge_e": -1.08, "spin": 0.82, "is_the_defect's_own_atom": true}], "from_the_chosen_site_Å": 0.2, "film's_change": {"furthest_move": "O by 0.15 Å"}, "atoms_within_3.5_Å_xyz": "N 0.00 0.00 0.00; In -1.75 0.38 -1.14; In 1.50 -0.07 -1.49; In 1.33 -0.46 1.70; O -0.05 -2.64 -0.95; O 1.56 1.58 1.85; O 2.88 -0.76 0.07; Zn -1.57 -2.65 0.18; O -2.85 -1.36 -0.47; O -1.34 -0.99 -2.74; O -1.41 2.35 1.88; O 2.73 1.73 -1.24", "formation_energy_eV": {"r²SCAN": 4.24, "HSE06": 4.26, "DD-PBE0": 4.26, "HISS": 4.31, "HSE06, relaxed": 4.26}}, {"charge": "−1", "starting_structures": "25", "it_is": "a nitride ion", "its_anions": [{"atom": "N", "its_metals_(and_how_many_O_each_has)": "Zn at 2.06 Å (3 O), In at 2.10 Å (4 O), In at 2.11 Å (4 O), In at 2.15 Å (5 O)", "Bader_charge_e": -1.51}], "from_the_chosen_site_Å": 0.37, "film's_change": {"furthest_move": "Zn by 0.97 Å", "move_over_0.5_Å": "1 Zn", "bonds_broken": "1 Zn–O"}, "atoms_within_3.5_Å_xyz": "N 0.00 0.00 0.00; Zn -1.00 -1.78 0.28; In 1.45 0.01 -1.53; In -1.64 0.65 -1.16; In 1.38 -0.22 1.63; O -0.22 -2.71 -1.15; O 2.93 -0.64 0.00; O -2.75 -1.13 -0.48; O -1.28 -0.79 -2.80; O 1.80 1.78 1.94; O -1.32 2.50 1.81", "its_own_atoms'_wavenumbers_cm⁻¹": [654, 521, 376], "highest_filled_Kohn–Sham_level,_where_it's_over_the_valence_edge_and_lies_at_the_defect,_from_the_conduction_edge_eV": {"r²SCAN": -0.4, "HSE06": -1.3, "DD-PBE0": -2.07, "HISS": -2.1, "HSE06, relaxed": -1.4}, "formation_energy_eV": {"r²SCAN": 4.05, "HSE06": 3.8, "DD-PBE0": 3.47, "HISS": 3.58, "HSE06, relaxed": 3.77}, "of_which_the_images'_correction_in_r²SCAN_eV": 0.1, "to_add_for_a_free_energy_eV": {"against": "1 bar of N₂ and 0.2 bar of O₂", "100 °C": -0.05}}], "between_the_charges'_forms_in_r²SCAN_Å": {"+1 and 0": 1.5, "+1 and −1": 1.4, "0 and −1": 0.2}, "levels_from_the_conduction_edge_eV": {"(+1/−1)": {"r²SCAN": -0.33, "HSE06": -0.51, "DD-PBE0": -0.86, "HISS": -0.94, "HSE06, relaxed": -0.54}, "(+1/0)": {"r²SCAN": -0.48, "HSE06": -0.57, "DD-PBE0": -0.93, "HISS": -1.15, "HSE06, relaxed": -0.6}, "(0/−1)": {"r²SCAN": -0.19, "HSE06": -0.46, "DD-PBE0": -0.79, "HISS": -0.73, "HSE06, relaxed": -0.49}}, "those_levels_over_the_valence_edge_eV": {"(+1/−1)": {"r²SCAN": 0.86, "HSE06": 1.7, "DD-PBE0": 2.14, "HISS": 2.18, "HSE06, relaxed": 1.77}, "(+1/0)": {"r²SCAN": 0.72, "HSE06": 1.65, "DD-PBE0": 2.07, "HISS": 1.97, "HSE06, relaxed": 1.72}, "(0/−1)": {"r²SCAN": 1.0, "HSE06": 1.75, "DD-PBE0": 2.21, "HISS": 2.39, "HSE06, relaxed": 1.83}}, "correlation_energy_U,_the_second_electron's_level_less_the_first's_eV": {"r²SCAN": 0.28, "HSE06": 0.1, "DD-PBE0": 0.14, "HISS": 0.42, "HSE06, relaxed": 0.11}, "stablest_of_these_charges_at_the_conduction_edge,_before_any_hop": {"r²SCAN": "−1", "HSE06": "−1", "DD-PBE0": "−1", "HISS": "−1", "HSE06, relaxed": "−1"}, "those_methods_agree_on_it": true, "formation_energy_of_this_site's_bare_vacancy,_before_any_settling_elsewhere,_by_charge_eV": {"+2": {"r²SCAN": 3.06, "HSE06": 3.08, "DD-PBE0": 3.76, "HISS": 3.88}, "0": {"r²SCAN": 2.82, "HSE06": 2.52, "DD-PBE0": 2.54, "HISS": 2.8, "HSE06, relaxed": 2.53}}, "energy_of_filling_it_from_½N₂,_with_electrons_at_the_conduction_edge_eV": {"from charge 0 to −1": {"r²SCAN": 1.22, "HSE06": 1.28, "DD-PBE0": 0.93, "HISS": 0.78, "HSE06, relaxed": 1.25}, "from charge +2 to −1": {"r²SCAN": 0.99, "HSE06": 0.72, "DD-PBE0": -0.29, "HISS": -0.3}}, "note_on_the_runs": "A run of rough relaxations has up to four, with the time of all and the steps of the longest.", "run_times": ["rough r²SCAN relaxations of a search, in our DFT code, 32 runs (168 atoms): 71 to 2,162 s each on 4 vCPUs (AMD EPYC, Intel Xeon).", "relaxations with a learned potential, and not DFT, 2 runs (168 atoms): 3 s each on one shared H100.", "r²SCAN relaxation and single point, in our DFT code, 3 runs (168 atoms): 570 to 826 s each on 8 vCPUs (Intel Xeon).", "single points in HSE06, DD-PBE0, HISS, with the search for lower states, in our DFT code, 3 runs (168 atoms): 42 to 118 s each on one H100.", "HSE06 relaxation and single point, in our DFT code, 3 runs (168 atoms): 33 to 43 s each on one H100.", "r²SCAN force constants by finite differences, in our DFT code, 3 runs (168 atoms): 298 to 412 s each on 8 vCPUs (AMD EPYC).", "the molecule N₂ in each method, with its modes, in our DFT code (2 atoms): 130 s on 8 vCPUs (AMD EPYC).", "the molecule O₂ in each method, in our DFT code (2 atoms): 46 s on one H200.", "rough r²SCAN relaxations of a search, in our DFT code (168 atoms): 60 s on 8 vCPUs (AMD EPYC).", "r²SCAN relaxation and single point, in our DFT code (168 atoms): 18 s on one H200.", "single points in HSE06, DD-PBE0, HISS, with the search for lower states, in our DFT code (168 atoms): 39 s on one H200.", "HSE06 relaxation and single point, in our DFT code (168 atoms): 21 s on one H200.", "single points in r²SCAN, HSE06, DD-PBE0, HISS, with the search for lower states, in our DFT code (168 atoms): 128 s on one H200.", "single points in HSE06, with the search for lower states, in our DFT code (168 atoms): 41 s on one H200."]}